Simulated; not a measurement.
{"material": "SnSSe (Se–Sn–S from the bottom) on HfSe₂, parallel", "series": ["One layer on HfSe₂, parallel, on a common lattice: the upper layer changes", "SnSSe (Se–Sn–S from the bottom) on one layer, parallel, on a common lattice: the lower layer changes"], "method": "Plane-wave PAW DFT in VASP, with static nuclei and a dipole correction, for a free-standing stack. It's relaxed in r²SCAN+rVV10 at 380 eV and 12×12 k-points, and again in each of rev-vdW-DF2, optB86b-vdW and LDA, on that method's own lattice. The layers are strained to one lattice, at which their tensions cancel, so there is no moiré. HSE06-D3(BJ) gives single points on the r²SCAN+rVV10 structures, at 350 eV and 9×9 k-points. Levels are generalised Kohn–Sham ones, on the mesh and the lines of symmetry, or for HSE06 on its mesh and at the main method's edges and valleys. Spin–orbit coupling is left out unless it's named, and starts with spin were tried in r²SCAN+rVV10. Each layer's type of structure is assumed, and it may never have been made in that form. The whole upper layer is shifted along the cell's long diagonal, and at each shift only its mean place in the plane is held. Each stacking keeps its symmetry, which in the hollows is threefold. Barriers and stresses are read from a Fourier series through those energies and slopes. Real bilayers switch by moving their walls, so the barrier gives no coercive field. The FFT grids are set by hand, so that compared runs share them, and VASP warns wherever one is under its accurate size.", "definitions": "In the eclipsed stacking the facing anions lie over each other, and the hollow ones are a third and two thirds of the cell's long diagonal from it. A stacking's letters are its planes' sites from the bottom, with capitals for the anions and a space between layers. Two layers are parallel if the sites run the same way from the first plane of each to its second. The binding energy is against the layers alone on the same lattice, per area of one interface, and a spacing is between the facing planes of atoms. The potential's step is the electrostatic potential in the vacuum above less that below, and so is positive where the dipole points up. An electron's vacuum level is that much higher below than above. The polarisation is the dipole per area, which is ε₀ times the step. The moved electrons are those that cross the middle of a gap as the layers are put together.", "known_errors": ["Against measurements, r²SCAN+rVV10's mean absolute error, as a share of their mean, is 16% for the steps of BN's and four dichalcogenides' parallel stacks of 2 to 6 layers (chiefly Wang et al., arXiv:2108.07659, and Cao et al., arXiv:2407.20303; 14 values, mostly too low; 18% in changes between like cases, with 13 of 16 the right way; mark met); 2.8% for a BN bilayer's steps up to 1.7 GPa (arXiv:2609.30491; 5 values, mostly too high; 13% in changes between like cases, with 10 of 10 the right way; mark met); 6% for the splittings at K between the layers of WSe₂ (2 values; 36% in changes between like cases, with 1 of 1 the right way; mark met); 7% for bilayers' shear modes (10 values, mostly too low; 29% in changes between like cases, with 4 of 4 the right way; mark met); 6% for their breathing modes (7 values, mostly too low; 48% in changes between like cases, with 5 of 5 the right way; mark met); 51% for a shear wall's width in WS₂ (Weston et al., arXiv:1911.12664, who don't define it; 1 value, too high; mark missed); 0.3% for hexagonal layers' lattice constants, against their bulk crystals' (11 values, mostly too high; 2.2% in changes between like cases, with 53 of 53 the right way; mark met); 1.6% for the distances between layers' middles, against their bulk crystals' (13 values, mostly too high; 3.4% in changes between like cases, with 67 of 67 the right way; mark met). The marks are our own, and were set beforehand.", "Barriers and binding energies weren't checked against measurements. In an early sample of these bilayers, the bridge's energy differs from the RPA's by 6% (40 cases, and 30% at worst) in r²SCAN+rVV10, and by 77% (40 cases, mostly above, and 124% at worst) in HSE06-D3(BJ). Neither the RPA nor HSE06-D3(BJ) has its own spacings, on which that energy depends steeply.", "The LDA has no long-range dispersion. Its binding energies in an early sample of bilayers differ from r²SCAN+rVV10's by 34% (144 cases, mostly below, and 50% at worst).", "In an early sample, Quantum ESPRESSO differs from VASP by 7% (47 cases, mostly below, and at worst −9.9 against +1.9 mV) in the step, and 11% (56 cases, mostly below, and 18% at worst) in the bridge's energy. Each such percentage is the sum of the differences' sizes over the sum of the values'. A later case can differ by more than the sample's worst.", "A Janus layer's own step differs between the codes through Quantum ESPRESSO's potentials, which were made for PBE. In one MoSSe layer its step is 11% under VASP's with PseudoDojo's and 5% over with SG15's, while harder potentials move VASP's by under 2%.", "Band edges and gaps weren't checked against measurements. These methods' gaps, HSE06's included, are usually under a free layer's quasiparticle gap."], "layers_from_the_bottom": [{"layer": "HfSe₂", "structure": "octahedral (T)", "r²SCAN+rVV10": {"own_lattice_constant_A": 3.748, "strain_percent": -0.16, "size_of_its_own_step_V": 0.0}}, {"layer": "SnSSe (Se–Sn–S from the bottom)", "structure": "octahedral (T)", "r²SCAN+rVV10": {"own_lattice_constant_A": 3.736, "strain_percent": 0.16, "size_of_its_own_step_V": 0.302}}], "symmetry": "The two hollow stackings aren't related by symmetry, so they can differ in energy, and their dipoles needn't be opposite.", "lattice_constant_A": {"r²SCAN+rVV10": 3.742, "rev-vdW-DF2": 3.746, "optB86b-vdW": 3.739, "LDA": 3.685}, "binding_energy_in_the_lower_hollow_meV_per_A2": {"r²SCAN+rVV10": 16.86, "LDA": 13.06}, "stackings": {"first hollow": {"sites": "AbC AbC", "spacing_A": {"r²SCAN+rVV10": 3.149, "rev-vdW-DF2": 3.034, "optB86b-vdW": 3.04, "LDA": 2.876}, "potential's_step_mV": {"r²SCAN+rVV10": -308.1, "rev-vdW-DF2": -367.7, "optB86b-vdW": -362.7, "LDA": -322.9, "HSE06-D3(BJ)": -329.9}, "upward_force_left_on_the_upper_layer_eV_per_A_per_cell": {"HSE06-D3(BJ)": -0.118}, "electrons_moved_up_1e12_per_cm2": {"r²SCAN+rVV10": [0.78]}, "shear_mode_of_rigid_layers_per_cm": {"r²SCAN+rVV10": 14.9, "optB86b-vdW": 15.5, "LDA": 16.9}, "breathing_mode_of_rigid_layers_per_cm": {"r²SCAN+rVV10": 28.1, "rev-vdW-DF2": 29.3, "optB86b-vdW": 29.1, "LDA": 32.1}, "gap_eV": {"r²SCAN+rVV10": 0.753, "LDA": 0.2, "HSE06": 1.123}, "valence_and_conduction_edges_against_the_vacuum_above_eV": {"r²SCAN+rVV10": [-6.204, -5.451], "LDA": [-5.937, -5.737], "HSE06": [-6.416, -5.293]}, "their_places": {"r²SCAN+rVV10": ["Γ, with 99% and 1% on the layers from the bottom", "M, with 39% and 61% on the layers from the bottom"], "rev-vdW-DF2 with spin–orbit coupling": ["Γ, with 98% and 2% on the layers from the bottom", "M, with 49% and 51% on the layers from the bottom"], "HSE06": ["Γ, with 99% and 1% on the layers from the bottom", "M, with 55% and 46% on the layers from the bottom"]}}, "second hollow": {"sites": "AbC BcA", "energy_over_the_first_hollow_meV_per_cell": {"r²SCAN+rVV10": 11.9, "LDA": 23.61, "HSE06-D3(BJ)": 21.64}, "spacing_A": {"r²SCAN+rVV10": 3.228, "rev-vdW-DF2": 3.128, "optB86b-vdW": 3.133, "LDA": 2.987}, "potential's_step_mV": {"r²SCAN+rVV10": -367.8, "rev-vdW-DF2": -433.9, "optB86b-vdW": -429.4, "LDA": -416.3, "HSE06-D3(BJ)": -379.9}, "upward_force_left_on_the_upper_layer_eV_per_A_per_cell": {"HSE06-D3(BJ)": -0.111}, "electrons_moved_up_1e12_per_cm2": {"r²SCAN+rVV10": [2.1]}, "shear_mode_of_rigid_layers_per_cm": {"r²SCAN+rVV10": 12.0, "optB86b-vdW": 11.8, "LDA": 11.8}, "breathing_mode_of_rigid_layers_per_cm": {"r²SCAN+rVV10": 27.6, "rev-vdW-DF2": 28.3, "optB86b-vdW": 28.1, "LDA": 30.0}, "gap_eV": {"r²SCAN+rVV10": 0.751, "LDA": 0.197, "HSE06": 1.122}, "valence_and_conduction_edges_against_the_vacuum_above_eV": {"r²SCAN+rVV10": [-6.245, -5.494], "LDA": [-5.995, -5.797], "HSE06": [-6.45, -5.327]}, "their_places": {"r²SCAN+rVV10": ["Γ, with 99% and 1% on the layers from the bottom", "M, with 40% and 60% on the layers from the bottom"], "rev-vdW-DF2 with spin–orbit coupling": ["Γ, with 98% and 2% on the layers from the bottom", "M, with 45% and 55% on the layers from the bottom"], "HSE06": ["Γ, with 99% and 1% on the layers from the bottom", "M, with 53% and 47% on the layers from the bottom"]}}, "bridge": {"sites": "midway between the hollows", "energy_over_the_first_hollow_meV_per_cell": {"r²SCAN+rVV10": 19.83, "LDA": 26.71, "HSE06-D3(BJ)": 33.59}, "spacing_A": {"r²SCAN+rVV10": 3.287, "LDA": 3.028}, "potential's_step_mV": {"r²SCAN+rVV10": -309.4, "LDA": -315.3, "HSE06-D3(BJ)": -330.9}, "upward_force_left_on_the_upper_layer_eV_per_A_per_cell": {"HSE06-D3(BJ)": -0.111}}, "eclipsed": {"sites": "AbC CaB", "energy_over_the_first_hollow_meV_per_cell": {"r²SCAN+rVV10": 77.01, "LDA": 81.72, "HSE06-D3(BJ)": 128.42}, "spacing_A": {"r²SCAN+rVV10": 3.78, "rev-vdW-DF2": 3.665, "optB86b-vdW": 3.665, "LDA": 3.567}, "potential's_step_mV": {"r²SCAN+rVV10": -226.9, "rev-vdW-DF2": -248.3, "optB86b-vdW": -248.8, "LDA": -170.1, "HSE06-D3(BJ)": -262.4}, "upward_force_left_on_the_upper_layer_eV_per_A_per_cell": {"HSE06-D3(BJ)": -0.093}}}, "sliding_between_the_hollows": {"change_in_the_step_from_the_first_to_the_second_mV": {"r²SCAN+rVV10": -59.7, "rev-vdW-DF2": -66.2, "optB86b-vdW": -66.6, "LDA": -93.5, "HSE06-D3(BJ)": -50.0}, "half_the_change_in_polarisation_pC_per_m": {"r²SCAN+rVV10": 0.264, "rev-vdW-DF2": 0.293, "optB86b-vdW": 0.295, "LDA": 0.414, "HSE06-D3(BJ)": 0.221}, "methods_agree_on_that_change's_sign": "yes", "methods_agree_on_the_lower_hollow": "yes", "barrier_from_the_lower_hollow_meV_per_cell": {"r²SCAN+rVV10": 20.43, "LDA": 29.13}, "barrier_from_the_lower_hollow_meV_per_A2": {"r²SCAN+rVV10": 1.685, "LDA": 2.477}, "barrier_from_the_higher_hollow_meV_per_cell": {"r²SCAN+rVV10": 8.53, "LDA": 5.51}, "largest_shear_stress_out_of_the_lower_hollow_MPa": {"r²SCAN+rVV10": 349.0, "LDA": 472.0}}, "r²SCAN+rVV10_along_the_long_diagonal": {"shift_from_the_eclipsed_stacking_A": [0.0, 1.08, 2.161, 2.701, 3.241, 3.781, 4.321, 5.401], "energy_meV_per_cell": [77.01, 48.54, 0.0, 9.91, 19.83, 17.72, 11.9, 50.61], "spacing_A": [3.78, 3.517, 3.149, 3.217, 3.287, 3.269, 3.228, 3.536], "potential's_step_mV": [-226.9, -253.3, -308.1, -300.9, -309.4, -342.4, -367.8, -266.6]}, "r²SCAN+rVV10_structure_in_the_first_hollow": {"cell_A": [[3.2409, -1.8711, 0.0], [3.2409, 1.8711, 0.0], [0.0, 0.0, 24.0]], "fractional_positions": {"Se": "0.0000 0.0000 0.3059; 0.6667 0.6667 0.4361; 0.0000 0.0000 0.5673", "Hf": "0.3333 0.3333 0.3710", "Sn": "0.3333 0.3333 0.6339", "S": "0.6667 0.6667 0.6941"}}, "run_times": ["r²SCAN+rVV10 relaxation in VASP, 15 runs (3 to 6 atoms): 61 to 496 s each on 8 vCPUs (AMD EPYC, Intel Xeon).", "r²SCAN+rVV10 relaxation in VASP, 6 runs (6 atoms): 370 to 596 s each on 16 vCPUs (AMD EPYC, Intel Xeon).", "r²SCAN+rVV10 single point and bands in VASP, 2 runs (6 atoms): 127 to 138 s each on 16 vCPUs (AMD EPYC, Intel Xeon).", "r²SCAN+rVV10 single points in VASP, 2 runs (6 atoms): 494 to 618 s each on 8 vCPUs (AMD EPYC, Intel Xeon).", "rev-vdW-DF2 relaxation in VASP, 18 runs (3 to 6 atoms): 29 to 625 s each on 8 vCPUs (AMD EPYC, Intel Xeon).", "rev-vdW-DF2 single point and bands in VASP, 2 runs (6 atoms): 163 to 202 s each on 8 vCPUs (AMD EPYC).", "rev-vdW-DF2 single point and bands with spin–orbit coupling in VASP, 2 runs (6 atoms): 363 to 541 s each on 16 vCPUs (AMD EPYC, Intel Xeon).", "rev-vdW-DF2 single points in VASP, 2 runs (6 atoms): 218 to 298 s each on 8 vCPUs (AMD EPYC, Intel Xeon).", "optB86b-vdW relaxation in VASP, 18 runs (3 to 6 atoms): 40 to 639 s each on 8 vCPUs (AMD EPYC, Intel Xeon).", "optB86b-vdW single point and bands in VASP, 2 runs (6 atoms): 114 to 127 s each on 8 vCPUs (AMD EPYC).", "optB86b-vdW single points in VASP, 2 runs (6 atoms): 219 to 281 s each on 8 vCPUs (AMD EPYC).", "LDA relaxation in VASP, 18 runs (3 to 6 atoms): 20 to 722 s each on 8 vCPUs (AMD EPYC, Intel Xeon).", "LDA single point and bands in VASP, 2 runs (6 atoms): 77 to 130 s each on 8 vCPUs (AMD EPYC, Intel Xeon).", "LDA single points in VASP, 2 runs (6 atoms): 182 to 207 s each on 8 vCPUs (AMD EPYC).", "HSE06-D3(BJ) single point in VASP, 4 runs (6 atoms): 795 to 1,560 s each on 32 vCPUs (AMD EPYC).", "r²SCAN+rVV10 single points with spin in VASP, 2 runs (6 atoms): 267 to 272 s each on 8 vCPUs (AMD EPYC, Intel Xeon).", "r²SCAN+rVV10 single points of the layers, together and alone, in VASP, 2 runs (6 atoms): 278 to 299 s each on 8 vCPUs (AMD EPYC, Intel Xeon)."]}